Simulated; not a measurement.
{"formula": "Zr3Pd4In2", "space_group": "P-3m1", "property": "optical response and colour of a metal", "method": {"name": "r²SCAN", "program": "dft", "known_error": "In our tests on 21 metals, its reflectance near 633 nm missed the measured one by 4 percentage points in the median, but by 19 to 28 in copper, TiN and AuAl₂, and in an earlier test by 38 in VN."}, "notes": ["The spectrum is that of independent particles, without local fields or spin–orbit coupling. The free electrons' damping isn't calculated, but taken as 0.1 eV. The transitions between bands are smeared by 0.1 eV, and their lifetimes, which would smooth peaks and dips, are left out.", "A reflectance is a flat surface's at normal incidence, and the colour is that of its mirror reflection in daylight. They and ε are means over polarisations. The film is free-standing and has that mean ε, and the sunlight is AM1.5G. The sphere is far smaller than the wavelength, and a value for a range is a mean over photon energy. The dip is the lowest clear local minimum from 390 to 750 nm, and its place is only rough.", "The lowest plasmon is taken as the first energy at which ε₁ rises through zero with an ε₂ under 2, or under 5 if that zero is sharp. The strongest peak of energy loss can lie far higher. Over 8 eV ε₁ often grazes zero, so the plasmon can be many eV wide, and another zero could have counted. Its energy hasn't been tested against measurement."], "values": {"unscreened_plasma_energy_of_free_electrons_eV": 2.22, "least_unscreened_plasma_energy_over_polarisations_eV": 2.09, "polarisation_of_plasmon_and_onset": "along c", "lowest_plasmon_eV": 12.2, "interband_onset_eV": null, "reflectance_percent": {"450 nm": 43, "550 nm": 47, "633 nm": 49, "650 nm": 50}, "permittivity_at_633_nm": {"ε1": 0.45, "ε2": 16}, "dip_in_reflectance": {"wavelength_nm": 470, "reflectance_percent": 41}, "interband_ε2": {"0.5 eV": 80, "0.75 eV": 60, "1 eV": 48, "1.25 eV": 36, "1.5 eV": 23, "2 eV": 16, "3 eV": 14, "5 eV": 9.7}, "colour_CIELAB": {"L*": 74, "a*": 1, "b*": 4, "C*": 5}, "sunlight_absorbed_by_an_opaque_piece_percent": 44, "daylight_through_a_10_nm_film_percent": 31, "width_of_hyperbolic_range_eV": 0.0, "absorption_of_a_small_sphere_in_water_um2_per_um3": {"400 to 700 nm": 16, "700 to 1350 nm": 5.5}, "mean_interband_ε2_from_800_to_2500_nm": 48}, "structure": {"cell": {"a": 4.649, "c": 8.819}, "sites": [["Zr", "1a", 0, 0, 0], ["Zr", "2d", "1/3", "2/3", 0.4175], ["Pd", "2c", 0, 0, 0.3399], ["Pd", "2d", "1/3", "2/3", 0.0867], ["In", "2d", "1/3", "2/3", 0.776]], "relaxed_in": "r²SCAN", "starting_structure": "a calculated one from the Alexandria database"}, "ground_state": {"method": "r²SCAN", "program": "dft", "energy_above_hull_meV_per_atom": 68, "magnetic_order": "none"}, "notes_on_the_results": {"notes": ["The free electrons' plasma energy is 2.22 eV (2.1 across c and 2.5 along c). The plasmon is given for light polarised along c, where the crystal conducts best. That polarisation's ε₁ first rises through zero at 0.34 eV, but with an ε₂ of 91 that is too damped to count as a plasmon. The lowest zero that is sharp, or has little loss, is the plasmon at 12.20 eV.", "Up to 8 eV, the mean ε₂ of the transitions between bands has a local peak of 15 at 3.3 eV. For light polarised along c, the ε₂ of the transitions between bands is already over 1 at 0.3 eV, the lowest energy that is looked at, so no onset is given. A clear window, in which it stays under 1 just above the plasmon, is looked for only where the plasmon lies under 5 eV.", "At 633 nm, by axis, ε is 1.0 + 16i across c and −0.73 + 15i along c.", "The absorption of a small sphere of it in water has no strong, clear peak between 0.5 and 5 eV, but rises to 53 μm² per μm³ by 5 eV. The sphere's plasmon needs ε₁ near −3.5 and a small ε₂.", "From 1.79 eV to 2.51 eV, ε₁ is negative for one polarisation and positive for another, and that is the widest of several such stretches. But to count as hyperbolic it has to be larger in size than ε₂ in both, and no such range is 0.05 eV wide. Within that stretch it comes nearest at 2.32 eV, where ε is 2.8 + 14i across c and −1.7 + 14i along c."]}, "run_times": {"this_property": ["r²SCAN single point with independent-particle optics (9 atoms, 450 k-points, 153 bands, k·p interpolation between the k-points): 3.0 min on 4 vCPUs (Intel Xeon)."]}}